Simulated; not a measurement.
{"formula": "Ra2CuO3", "space_group": "Immm", "property": "band gap", "method": {"name": "HSE06, without phonons or spin–orbit coupling, but for the values that name the coupling", "program": "dft", "known_error": "In our tests on nine magnetic oxides of copper, HSE06's gap was always wider than the measured one, by 1.4 eV on average."}, "notes": ["Whether the gap is direct is judged in the zone of the magnetic cell, which is twice as large as the crystal's primitive cell and folds its bands.", "That is with the moments along c, and is only an estimate, since a magnet's band edges may be other states in the two methods.", "The remaining notes are on the crystal's structure and ground state.", "Nearly all the compounds of Ra from which the hull is built are copies of like elements' compounds, so a missing competing phase is likelier than usual.", "r²SCAN can choose the wrong magnetic order, or give one to a crystal that really has none."], "values": {"band_gap_eV": 2.5, "gap_type": "indirect", "least_direct_gap_eV": 2.92, "band_gap_with_spin_orbit_eV": 2.48, "sizes_of_the_largest_moments_within_atomic_spheres_μB": {"Cu": 0.6}}, "structure": {"cell": {"a": 3.925, "b": 4.203, "c": 13.406}, "sites": [["Ra", "4i", 0, 0, 0.3551], ["Cu", "2a", 0, 0, 0], ["O", "2d", 0.5, 0, 0.5], ["O", "4i", 0, 0, 0.1426]], "relaxed_in": "r²SCAN", "starting_structure": "a guess, made by putting other elements into another crystal's structure, with its cell estimated from like compounds, by learned potentials and a fit to DFT's volumes"}, "ground_state": {"method": "r²SCAN", "program": "dft", "energy_above_hull_meV_per_atom": 0, "band_gap_eV": 0.81, "band_gap_with_spin_orbit_eV": 0.8, "magnetic_order": "antiferromagnetic"}, "notes_on_the_results": {"notes": ["The gap with spin–orbit coupling is HSE06's, less the 0.02 eV that the coupling takes from the gap in r²SCAN on this structure."]}, "run_times": {"this_property": ["HSE06 single point with band energies (12 atoms, 36 k-points, bands at 7 k-points, spin-polarised): 33 s on 32 vCPUs (Intel Xeon)."]}}